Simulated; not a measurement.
{"film": "amorphous SiBCN with 8% H", "guest": "Y", "method": "Plane-wave PAW DFT in our DFT code, at Γ, in fixed periodic cells with one added atom of the guest. Many starts were proposed by a learned potential, and r²SCAN found every structure here, with a cutoff of 330 eV, coarse grids and a held total spin. Energies are single points at those structures, with a free spin and the program's search for lower electronic states, in r²SCAN, r²SCAN+rVV10 and PBEsol at 570 eV, and in HSE06 and DD-PBE0 at 510 eV. (The cutoffs are smooth, and the program's warnings quote their upper ends, 10% higher.) Another method may prefer another site, spin or path than r²SCAN's. DD-PBE0 is PBE0 with 1/ε∞ of exact exchange, here 0.27. A full shell with a wide gap was tested for a magnetic state only in r²SCAN. There is no spin–orbit coupling, and no thermal or zero-point term. A cell's highest filled and lowest empty Kohn–Sham levels are given where they lie at the guest, shifted for its images, which can put them outside the gap.", "cells": "The film is modelled by 5 periodic cells, with no surface, which were chosen from 12 for a low energy and a wide gap. Each was built from chosen groups, with no dangling bond, by Wooten, Winer and Weaire's bond switching on our own rough springs, at a chosen 2.3 g/cm³, so its chemistry is assumed, and a deposited film has more defects. The learned potential PET-MAD-S 1.6 then relaxed each, with or without a brief anneal, and kept whichever of 20 or more local disturbances lowered it, and r²SCAN+rVV10 relaxed it to zero stress. This record uses 3 of them. Once relaxed, the first has a threefold Si, a twofold B and two threefold C, and the second a twofold N.", "check_against_measurements": "We found no measured energy of solution or charge level to check these against. Ten ions' bonds in silica, two silicate glasses and As₂Se₃ were a mean of 3.7% from those in X-ray absorption, and mostly too long, which missed our mark of 3%. The measured ions have compensating charges nearby, which these lack, and six are in a glass of another composition.", "known_errors": "Cells scatter by a median 0.14 eV, and in 10 trials another seed's first search moved the stablest energy by a mean of 0.15 eV (each about 6% of a typical one), and at worst by 0.65 eV. In cells four times as large, 9 energies at charge +1 moved by a mean of 0.02 eV (about 1%), 16 at +2 by 0.10 eV (2%), and 10 at higher charges by 0.25 eV (5%), and at worst by 0.53 eV. About a tenth of charged sites have a potential that is centred away from the guest, and can be further off. VASP's r²SCAN, at the same structures, differed from 21 energies of solution by a mean of 0.04 eV (1.5%). A search twice as hard found a site over 0.1 eV lower for 16 of 81 charges, and ended that much higher for 3. Real films have rarer and deeper sites, and other defects, than a few small cells do, and their density may differ.", "film_alone": {"atoms_in_a_cell": {"Si": 28, "B": 24, "N": 54, "C": 8, "H": 10}, "density_g_per_cm3": 2.4, "r²SCAN_permittivity_at_Γ_as_a_median_of_three_cells": {"static": 6.78, "optical": 3.76}, "gap_at_Γ_eV": {"r²SCAN": 2.57, "r²SCAN+rVV10": 2.55, "PBEsol": 2.1, "HSE06": 3.32, "DD-PBE0": 4.23}, "flaws_summed_over_these_cells": {"Si with 3 bonds": 1, "Si with 5 bonds": 1, "B with 2 bonds": 1, "N with 4 bonds": 4, "C with 3 bonds": 2, "N with 2 bonds": 1, "B with 4 bonds": 2}}, "definitions": "An energy of solution is that of moving one atom from its own crystal (hcp Y, relaxed in each semilocal method on a dense mesh), or from the vacuum, to the lowest site found in a cell. Any electrons go to or from the middle of that method's gap. A real contact sets another Fermi level, and each eV higher adds the charge × 1 eV, so a negative energy needn't mean that the metal dissolves. A charge is the whole cell's, and needn't be the guest's oxidation state. Its images are corrected by Kumagai and Oba's scheme. Charges from 0 to +3 were tried. A learned potential relaxed over 100 starts in a cell, in its voids and its bonds, and at each charge r²SCAN relaxed the lowest few and some others. The guest replaces no atom, so a slow reaction with the film could end lower. A charge has values only if r²SCAN leaves no loose electron, hole or spin in the film in at least half of the cells, though the film's own bonds may take up or give a pair of electrons. A level under 0 or over the gap lies in a band. Two of the film's atoms count as bonded up to 0.33 Å over their covalent radii's sum, unless both are Si, Ge, B or P and they share two or more N, O or C neighbours. A bond is listed as broken or made only if their distance also changes by over 0.5 Å, and a metal's contacts with metals, Si or Ge aren't listed.", "stablest_charge_at_mid-gap": {"r²SCAN": "+1", "r²SCAN+rVV10": "+1", "PBEsol": "+1", "HSE06": "+1", "DD-PBE0": "+1"}, "its_mean_energy_of_solution_eV": {"from_its_crystal": {"r²SCAN": -3.61, "r²SCAN+rVV10": -3.79, "PBEsol": -3.53}, "from_the_free_atom": {"r²SCAN": -7.72, "r²SCAN+rVV10": -8.12, "PBEsol": -8.14, "HSE06": -7.64, "DD-PBE0": -7.68}}, "references'_moments_μB": {"the_free_atom": 1.0, "an_atom_of_its_crystal": {"r²SCAN": 0.7, "r²SCAN+rVV10": 0.6, "PBEsol": 0.0}}, "mean_charge_levels_over_the_valence_edge_eV": {"r²SCAN": {"+3/+1": 0.06}, "r²SCAN+rVV10": {"+3/+1": 0.05}, "PBEsol": {"+3/+1": 0.04}, "HSE06": {"+3/+1": 0.71}, "DD-PBE0": {"+3/+1": 1.18}}, "methods_agree_on": {"the_stablest_charge": true, "the_sign_from_its_crystal": true, "the_sign_from_the_free_atom": true}, "by_charge": {"+1": {"mean_from_its_crystal_eV": {"r²SCAN": -3.61, "r²SCAN+rVV10": -3.79, "PBEsol": -3.53}, "mean_from_the_free_atom_eV": {"r²SCAN": -7.72, "r²SCAN+rVV10": -8.12, "PBEsol": -8.14, "HSE06": -7.64, "DD-PBE0": -7.68}, "r²SCAN_lowest_sites": {"cell 1": {"from_its_crystal_eV": -3.06, "charge_correction_in_that_eV": 0.22, "film's_bonds_changed": {"broken": {"Si–N": 4, "Si–C": 1, "B–C": 1}, "made": {"Si–C": 1, "Si–Si": 1, "Si–N": 2, "B–N": 1}}, "neighbours_Å": "N 2.17, N 2.26, N 2.45, N 2.46, N 2.67, N 2.81, Si 2.92", "guest's_Bader_charge_e": 2.09, "cell's_moment_μB": 0}, "cell 2": {"from_its_crystal_eV": -3.87, "charge_correction_in_that_eV": 0.32, "film's_bonds_changed": {"broken": {"Si–N": 2, "B–C": 1, "B–N": 2}, "made": {"Si–N": 2, "B–N": 4}}, "neighbours_Å": "N 2.25, N 2.41, N 2.42, N 2.45, N 2.51, N 2.80", "guest's_Bader_charge_e": 2.15, "cell's_moment_μB": 0, "atoms_within_3.6_Å_of_the_guest_xyz": "N -0.05 -2.02 0.99; N -2.03 1.18 0.57; N 1.01 1.50 1.61; N 2.19 0.99 -0.47; N -0.15 -0.01 -2.50; H -1.90 1.83 -0.22; N 0.92 -2.17 -1.52; B 2.30 1.34 0.93; B 0.39 -1.81 2.33; H -0.91 0.53 -2.91; B 2.22 -1.52 -1.63; B 0.41 2.87 1.26; H -1.93 -2.41 0.86; N -0.03 -0.66 3.15; Si -0.41 -1.79 -2.66; Si 0.83 -3.13 -0.01; B -1.96 2.02 1.82; Si 1.01 0.77 3.21; B 3.35 0.07 -1.08; N 0.97 3.43 -0.13; N 3.23 -1.36 -0.66"}, "cell 3": {"from_its_crystal_eV": -3.9, "charge_correction_in_that_eV": 0.4, "film's_bonds_changed": {"broken": {"Si–N": 2, "B–C": 1}, "made": {"Si–N": 1, "Si–B": 1, "B–N": 1}}, "neighbours_Å": "N 2.36, N 2.43, N 2.52, N 2.57, C 2.60, N 2.61, N 2.94", "guest's_Bader_charge_e": 2.08, "cell's_moment_μB": 0, "atoms_within_3.6_Å_of_the_guest_xyz": "N 1.31 -1.72 -0.94; N -1.91 1.13 0.99; N -0.78 -2.24 0.84; N -1.54 1.57 -1.32; C 2.27 0.90 0.88; N 0.43 2.57 0.20; B 0.56 -1.63 -2.20; B 1.87 2.13 0.03; Si -0.57 2.37 1.60; N 0.78 -1.12 2.61; Si 1.64 0.41 2.54; B -2.54 1.74 -0.19; Si 0.77 -3.05 0.07; Si -0.85 -1.59 2.60; N 0.24 1.53 2.90; Si -0.58 3.10 -1.15; N -1.63 -0.10 3.05; B -2.44 0.86 2.32; H 1.44 -1.89 2.56; N 1.11 -0.83 -3.21; Si -1.92 0.70 -2.85; B 2.02 0.24 -2.92"}}}, "+3": {"mean_from_its_crystal_eV": {"r²SCAN+rVV10": -1.35, "PBEsol": -1.5}, "mean_from_the_free_atom_eV": {"r²SCAN": -5.28, "r²SCAN+rVV10": -5.68, "PBEsol": -6.11, "HSE06": -5.73, "DD-PBE0": -5.81}, "r²SCAN_lowest_sites": {"cell 1": {"charge_correction_in_that_eV": 1.85, "film's_bonds_changed": {"broken": {"Si–C": 1, "Si–N": 2}, "made": {"Si–C": 2, "Si–N": 2, "B–N": 1}}, "neighbours_Å": "N 2.20, N 2.30, N 2.36, N 2.52, N 2.53, N 2.67", "guest's_Bader_charge_e": 2.13, "cell's_moment_μB": 0}, "cell 2": {"charge_correction_in_that_eV": 2.08, "film's_bonds_changed": {"broken": {"Si–N": 1, "B–C": 1, "B–N": 2}, "made": {"Si–N": 1, "B–N": 3, "C–N": 1}}, "neighbours_Å": "N 2.25, N 2.39, N 2.46, N 2.48, N 2.50, N 2.74", "guest's_Bader_charge_e": 2.18, "cell's_moment_μB": 0, "atoms_within_3.6_Å_of_the_guest_xyz": "N -0.04 -1.99 1.05; N -1.99 1.16 0.66; N 1.03 1.44 1.70; N 2.25 0.96 -0.39; N -0.21 0.04 -2.49; H -1.87 1.87 -0.08; N 0.86 -2.14 -1.47; B 2.34 1.34 1.02; B 0.41 -1.83 2.38; H -1.03 0.57 -2.82; B 2.15 -1.49 -1.70; B 0.47 2.84 1.37; H -1.90 -2.41 0.88; Si -0.42 -1.76 -2.65; Si 0.82 -3.13 0.03; B -1.90 1.94 1.95; N 0.02 -0.69 3.28; Si 1.09 0.68 3.25; N 1.02 3.39 -0.01; B 3.45 0.10 -0.75; Si 1.32 0.68 -3.25; N 3.24 -1.32 -0.79"}, "cell 3": {"from_its_crystal_eV": -1.38, "charge_correction_in_that_eV": 2.18, "film's_bonds_changed": {"broken": {"Si–N": 1, "Si–C": 1, "B–C": 1}, "made": {"Si–N": 2, "B–N": 2}}, "neighbours_Å": "N 2.37, N 2.40, N 2.41, N 2.44, C 2.53, B 2.61, C 2.75", "guest's_Bader_charge_e": 2.13, "cell's_moment_μB": 0, "atoms_within_3.6_Å_of_the_guest_xyz": "N 1.64 -1.25 -1.16; N -2.39 -0.01 -0.26; N 1.65 1.58 -0.77; N 2.00 -0.11 1.40; C 0.18 0.31 -2.50; B -2.18 -1.19 0.80; B 0.70 -1.09 -2.29; C -1.40 -2.34 0.34; B 1.03 1.51 -2.13; B 1.42 0.76 2.49; Si 2.90 0.72 0.10; N 0.43 -0.03 3.17; B -1.63 -2.68 -1.13; N -1.87 -1.75 -2.21; Si -2.84 -0.35 -1.93; N -2.79 -0.66 2.03"}}}}, "charges_with_no_value": {"0": "In r²SCAN much of the spin lies in the film, away from the guest, in most or all of the cells.", "+2": "In r²SCAN a hole lies in the film, or in a new bond between its anions, in most or all of the cells."}, "doubts": ["Some of these results are doubtful; see the notes after them."], "notes_on_the_results": {"doubts": ["The search found the cell lower at mid-gap at charge 0, which has no value.", "At charge +1 in cell 1, the guest binds to or undoes a flaw of the cell's own (Si with 3 bonds), which may hold some of the charge, and may be rarer in a real film.", "At charge +1 in cell 2, the guest binds to or undoes a flaw of the cell's own (N with 2 bonds), which may hold some of the charge, and may be rarer in a real film.", "At charge +1 in cell 2, the film ends 1.76 eV lower in r²SCAN once the guest is taken out again, and that gain isn't counted.", "At charge +1 in cell 3, the guest binds to or undoes a flaw of the cell's own (N with 4 bonds), which may hold some of the charge, and may be rarer in a real film.", "At charge +3 in cell 1, the guest binds to or undoes a flaw of the cell's own (C with 3 bonds, Si with 3 bonds), which may hold some of the charge, and may be rarer in a real film.", "At charge +3 in cell 2, the guest binds to or undoes a flaw of the cell's own (N with 2 bonds, N with 4 bonds), which may hold some of the charge, and may be rarer in a real film.", "At charge +3 in cell 2, the film ends 1.70 eV lower in r²SCAN once the guest is taken out again, and that gain isn't counted."]}, "run_times": ["the guest's starting places, by geometry alone, 3 runs: 17 to 18 s each on 4 vCPUs (Intel Xeon).", "relaxations with a learned potential, and not DFT, 24 runs (125 atoms): 5 to 37 s each on one shared H100.", "relaxations at each charge, in r²SCAN at the searches' cutoff, in our DFT code, 3 runs (125 atoms): 1,244 to 1,809 s each on 16 vCPUs (AMD EPYC 9755).", "single points in r²SCAN, then r²SCAN+rVV10, then PBEsol, with the search for lower states, in our DFT code, 9 runs (124 to 125 atoms): 41 to 211 s each on 8 vCPUs (AMD EPYC, AMD EPYC 9755).", "single points in HSE06, then DD-PBE0, with the search for lower states, in our DFT code, 3 runs (124 atoms): 13 to 15 s each on one H200.", "relaxations at each charge, in r²SCAN at the searches' cutoff, in our DFT code, 3 runs (125 atoms): 145 to 245 s each on 4 vCPUs (AMD EPYC 9755).", "relaxations of the film with the guest taken out, in r²SCAN at the searches' cutoff, in our DFT code, 5 runs (124 atoms): 79 to 285 s each on 4 vCPUs (AMD EPYC 9755).", "single points in r²SCAN, with the search for lower states, in our DFT code, 5 runs (124 atoms): 43 to 230 s each on 8 vCPUs (AMD EPYC 9755, Intel Xeon).", "single points in HSE06, then DD-PBE0, with the search for lower states, in our DFT code, 6 runs (125 atoms): 16 to 45 s each on one H100.", "the free atom in r²SCAN, in our DFT code (1 atoms): 145 s on 8 vCPUs (AMD EPYC).", "the free atom in r²SCAN+rVV10, in our DFT code (1 atoms): 207 s on 8 vCPUs (AMD EPYC).", "the free atom in PBEsol, in our DFT code (1 atoms): 84 s on 8 vCPUs (AMD EPYC).", "the free atom in HSE06, in our DFT code (1 atoms): 171 s on 8 vCPUs (AMD EPYC).", "the free atom in DD-PBE0, in our DFT code (1 atoms): 225 s on 8 vCPUs (Intel Xeon).", "the guest's own crystal, relaxed in r²SCAN, in our DFT code (2 atoms): 64 s on 8 vCPUs (AMD EPYC).", "the guest's own crystal, relaxed in r²SCAN+rVV10, in our DFT code (2 atoms): 63 s on 8 vCPUs (AMD EPYC).", "the guest's own crystal, relaxed in PBEsol, in our DFT code (2 atoms): 26 s on 8 vCPUs (AMD EPYC)."]}